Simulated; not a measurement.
{"formula": "Sc2Se2S", "space_group": "C2/m", "property": "point defect", "of": {"defect": "S vacancy"}, "method": {"name": "r²SCAN supercell at one k-point, searched from several starting structures in PBEsol, corrected for its size, and set against HSE06's band edges", "program": "VASP 6.6.1, with our DFT code for the band edges and the permittivity, and pydefect 0.10.1 for the correction", "known_error": "Seven anion vacancies' levels were 0.6 eV from measured ones on average; formation energies were 0.5 eV off for Schottky and Frenkel pairs, nearly all in halides, and a like calculation of neutral oxygen vacancies was 0.8 eV off."}, "notes": ["Charges from +2 to 0 were calculated, in a supercell of 50 atoms whose images lie 10.5 Å apart. There, at one mean-value k-point, away from Γ, VASP relaxed five defect structures with PBEsol, and then, with r²SCAN, the best at each charge that the defect held. A relaxation stops, often at its first step in the second functional, once it is predicted to gain under 4 meV more in the first or 8 meV in the second, and that gain is counted. One that runs out of steps may have up to 50 meV left. The size correction (after Kumagai and Oba) uses a static permittivity of 21 to 25 by axis."], "caution": "Some of these results are doubtful; see the notes after them.", "values": {"host_band_gap_eV": 1.53, "stable_charges": [2, 1, 0], "further_charges_may_be_stable": true, "transition_levels": [{"charges": "+2/+1", "above_valence_band_eV": 1.48, "below_conduction_band_eV": 0.05, "kind": "shallow donor"}, {"charges": "+1/0", "above_valence_band_eV": 1.52, "below_conduction_band_eV": 0.01, "kind": "shallow donor"}], "formation_energy_with_fermi_level_at_valence_band_top_eV": {"+2": -0.42, "+1": 1.06, "0": 2.58}, "formation_energy_with_fermi_level_in_mid_gap_eV": 1.11, "growth_for_these_energies": {"favours_the_defect": "most", "chemical_potentials_from_elements_at_0_K_eV": {"S": -1.92}, "in_equilibrium_with": ["the phases into which the crystal would decompose, in its place", "solid Sc₂S₃ from the Materials Project", "solid Sc₃S₄ (structure by analogy)"]}, "opposite_growth": {"chemical_potentials_from_elements_at_0_K_eV": {"S": -0.38}, "in_equilibrium_with": ["the phases into which the crystal would decompose, in its place", "elemental Se", "solid Sc₂S₃ from the Materials Project", "solid Sc₂Se₃ from the Materials Project"], "adds_to_formation_energy_eV": 1.54}}, "structure": {"cell": {"a": 6.524, "b": 11.458, "c": 6.487, "beta": 107.19}, "sites": [["Sc", "2a", 0, 0, 0], ["Sc", "2d", 0, 0.5, 0.5], ["Sc", "4g", 0, 0.3376, 0], ["Se", "8j", 0.2422, 0.164, 0.252], ["S", "4i", 0.2746, 0, 0.7685]], "relaxed_in": "r²SCAN", "starting_structure": "a calculated one, made by putting other elements into a structure from the Materials Project or the Crystallography Open Database and relaxing it with the learned potential PET-OMat"}, "ground_state": {"method": "r²SCAN", "program": "our DFT code", "energy_above_hull_meV_per_atom": 8, "magnetic_order": "none"}, "notes_on_the_results": {"notes": ["Aligned by the mean electrostatic potential, HSE06's valence-band top lies 0.23 eV below r²SCAN's, and its conduction-band bottom 0.28 eV above r²SCAN's, whose gap is 1.02 eV with the supercell's settings. Unless it is said below, a deep level stays put while those edges move, so its depth changes by that edge's shift.", "The level (+2/+1) is shallow: no deeper state of its electron was found by a search that began in PBEsol, and a hydrogen-like model with a calculated band mass of 0.46 free-electron masses binds it by roughly 0.049 eV. The level (+1/0) is shallow: no deeper state of its electron was found by a search that began in PBEsol, and a hydrogen-like model with a calculated band mass of 0.46 free-electron masses binds it by roughly 0.012 eV.", "At a charge of +2, its 4 nearest Sc (at first 2.56 to 2.66 Å away) move about 0.25 Å outwards.", "These energies put the crystal 8 meV per atom above its competing phases of other formulas, which is within the functional's error, so it is taken as level with them, which narrows the chemical potentials' range or fixes them.", "No run was made at a negative charge, since the search stops where PBEsol shows no level of the defect's own for more electrons, so such a state isn't ruled out.", "With the Fermi level less than 0.21 eV above the valence-band top its energy is below zero, so it would form until it had pushed the Fermi level back.", "The remaining notes are on the crystal's structure and ground state.", "At its size, the gap in r²SCAN is typically 20 to 40% too narrow, by our tests, and can be under half the real one."]}, "run_times": {"this_property": ["Our DFT code, r²SCAN single point (10 atoms, 36 k-points): 5 s on 4 vCPUs (AMD EPYC 9R45).", "Our DFT code, HSE06 single point with band energies (10 atoms, 80 k-points, bands at 2 k-points): 2.6 min on 16 vCPUs (Intel Xeon).", "Our DFT code, r²SCAN single point with band energies (10 atoms, 100 k-points, bands at 4 k-points): 13 s on 4 vCPUs (Intel Xeon 6975P-C).", "Our DFT code, r²SCAN DFPT Γ-point phonons, permittivity and Born charges with their ground state (10 atoms, 80 k-points, further k-points of its own for the field's response): 3.5 min on 4 vCPUs (Intel Xeon Gold 6455B).", "pydefect, finite-size charge corrections, 4 runs: 2 to 3 s each on 4 vCPUs, summing to 10 s.", "Its runs, timed or not, include those on the perfect crystal, and any on an element, but not those behind its hull of competing phases."]}}